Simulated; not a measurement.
{"formula": "LiBa2Fe2N3", "space_group": "C2/c", "property": "relaxed structure and formation energy", "method": {"name": "r²SCAN", "program": "dft", "known_error": "On compounds other than oxides and halides in our tests, it missed measured formation enthalpies by 0.06 eV per atom and volumes by 1.6% on average. Its competing phases and elements may have used any of our builds. Put on one zero, their energies agreed within 0.13 meV per atom in nine of ten, but about one magnetic run in fifty ended in another state."}, "notes": ["A learned potential took the relaxation's first steps, and DFT finished it. No distortion of lower symmetry was looked for, except any that an order of spins or orbitals brings, so the crystal may be unstable against one.", "The hull is built from a list of measured and predicted phases of these elements, in the same method. Most of those were relaxed by a learned potential and then loosely by DFT, which in a few left the potential's cell as it was.", "In our tests the cohesive energies of 22 transition metals missed by 0.4 eV per atom on average, and a compound carries its elements' errors in proportion.", "A label such as N1 counts that element's sites, in the structure's order.", "Our list of phases has no other structure of this formula, so none was compared.", "r²SCAN can choose the wrong magnetic order, or give one to a crystal that really has none."], "caution": "Some of these results are doubtful; see the notes after them.", "structure": {"cell": {"a": 6.877, "b": 11.785, "c": 6.779, "beta": 92.52}, "sites": [["Li", "4e", 0, 0.187, 0.25], ["Ba", "8f", 0.2461, 0.0689, 0.9018], ["Fe", "8f", 0.1347, 0.294, 0.6069], ["N", "4e", 0, 0.5991, 0.25], ["N", "8f", 0.1368, 0.1449, 0.5017]], "relaxed_in": "r²SCAN", "before_relaxation": {"source": "a calculated one from the Materials Project", "space_group": "C2/c", "cell": {"a": 6.861, "b": 11.757, "c": 6.798, "beta": 91.67}, "sites": [["Li", "4e", 0, 0.193, 0.25], ["Ba", "8f", 0.2466, 0.0727, 0.8994], ["Fe", "8f", 0.1356, 0.2964, 0.6013], ["N", "4e", 0, 0.6033, 0.25], ["N", "8f", 0.1404, 0.1476, 0.5045]]}}, "values": {"formation_energy_eV_per_atom": -0.654, "energy_above_hull_meV_per_atom": 0, "cohesive_energy_eV_per_atom": 4.32, "band_gap_eV": 0.71, "gap_is_direct": false, "least_direct_gap_eV": 0.77, "density_g_per_cm3": 5.27, "volume_Å3_per_atom": 17.15, "magnetic_order": "antiferromagnetic", "kind_of_order_is_decided_in_this_method": true, "net_moment_μB_per_formula_unit": 0.0, "dimensions_of_bonding": 3, "is_polar": false, "nearest_neighbours_Å": {"Fe–N": 1.86, "Li–N": 1.98, "Ba–N": 2.72}, "neighbours": {"Li": "2 N at 1.98 Å (151° apart)", "Ba": "5 N at 2.72 to 2.92 Å", "Fe": "3 N (1 at 1.86, 1 at 1.90 and 1 at 1.91 Å), 2 Fe at 2.43 and 2.74 Å and 1 Li at 2.66 Å", "N1": "2 Fe at 1.86 Å (95° apart) and 4 Ba (2 at 2.86 and 2 at 2.90 Å)", "N2": "2 Fe at 1.90 and 1.91 Å, 1 Li at 1.98 Å and 3 Ba (1 at 2.72, 1 at 2.88 and 1 at 2.92 Å)"}, "shortest_distances_of_other_pairs_Å": {"Li–Ba": 3.28, "Ba–Fe": 3.34, "Ba–Ba": 3.76}, "lowest_mixture_of_other_formulas": [{"formula": "Ba3FeN3", "space_group": "P6_3/m", "share_of_atoms": 0.389, "formation_energy_eV_per_atom": -0.741, "structure_is_from": "the Materials Project"}, {"formula": "Ba2Fe2N3", "space_group": "Cmce", "share_of_atoms": 0.292, "formation_energy_eV_per_atom": -0.575, "structure_is_from": "Alexandria"}, {"formula": "Li3FeN2", "space_group": "Ibam", "share_of_atoms": 0.25, "formation_energy_eV_per_atom": -0.563, "structure_is_from": "the Materials Project"}, {"formula": "Fe", "share_of_atoms": 0.069}], "energy_above_that_mixture_meV_per_atom": -58}, "notes_on_the_results": {"notes": ["Through its 5 N, Ba shares edges with 5 Ba and 1 Fe, and corners with 2 Ba (Ba–N–Ba 92 to 166°) and 8 Fe. Through its 3 N, Fe shares edges with 1 Ba and 1 Fe, and corners with 8 Ba and 1 Fe (Fe–N–Fe 95°). That count leaves out Li.", "The formation energy is relative to bcc Li, bcc Ba, ferromagnetic bcc Fe and N₂ molecules.", "The relaxed crystal is itself among the listed phases, one from the Materials Project, and the Materials Project or the COD lists a sample in its space group.", "The band gap is indirect, from Γ to the zone-boundary point k = (0.5, 0.5, −0.5). The least direct gap lies at Γ. Here k is in the reciprocal axes of the conventional cell.", "Without a U, the gap in r²SCAN of a compound with moments on an open d shell can be several times too narrow."]}, "run_times": {"relaxation_and_ground_state": ["r²SCAN single point, 2 runs (16 atoms, spin-polarised): 13 s (36 k-points) and 17 s (32 k-points) on 4 vCPUs (AMD EPYC).", "r²SCAN single point, 30 runs: from 8 s (16 atoms, 180 k-points, light settings) to 33 s (16 atoms, 180 k-points, spin-polarised, light settings) on 16 vCPUs (AMD EPYC), summing to 10 min.", "r²SCAN relaxation, 5 runs (spin-polarised): from 23 s (16 atoms, 72 k-points, 6 steps) to 1.9 min (32 atoms, 96 k-points, 10 steps) on 16 vCPUs (AMD EPYC), summing to 4.1 min.", "r²SCAN single point (16 atoms, 32 k-points, spin-polarised): 19 s on 4 vCPUs (AMD EPYC).", "r²SCAN single point (16 atoms, 336 k-points, spin-polarised): 23 s on 16 vCPUs (AMD EPYC).", "r²SCAN relaxation (16 atoms, 144 k-points, spin-polarised, 7 steps): 28 s on 16 vCPUs (AMD EPYC).", "r²SCAN single point with band energies, 3 runs (16 atoms, 144 k-points, spin-polarised): from 23 s (bands at 17 k-points) to 50 s (bands at 150 k-points) on 16 vCPUs (AMD EPYC), summing to 1.9 min.", "Together these used 4.6 vCPU-hours."]}}